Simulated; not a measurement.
{"formula": "Bi2MgO4", "space_group": "C2/m", "property": "point defect", "of": {"defect": "N on O's site", "site": ["O", "4i", 0.1679, 0, 0.8056]}, "method": {"name": "HSE06 supercell at one k-point, with the atoms held where r²SCAN left them after a search in PBEsol, and corrected for its size", "program": "VASP 6.6.1, with our DFT code for the band gap and the permittivities, and pydefect 0.10.1 for the correction"}, "notes": ["In such a compound of Bi, HSE06's gap may be too wide as well as too narrow, and the levels' depths err with it."], "caution": "Some of these results are doubtful; see the notes after them.", "values": {"host_band_gap_eV": 3.23, "stable_charges": null, "transition_levels": [{"charges": "+3/+2", "above_valence_band_eV": 1.22, "below_conduction_band_eV": 2.01}, {"charges": "+2/-1", "above_valence_band_eV": null, "below_conduction_band_eV": null}]}, "structure": {"cell": {"a": 10.306, "b": 3.365, "c": 6.701, "beta": 115.17}, "sites": [["Bi", "4i", 0.2051, 0, 0.2265], ["Mg", "2c", 0, 0, 0.5], ["O", "4i", 0.1679, 0, 0.8056], ["O", "4i", 0.3779, 0, 0.5502]], "relaxed_in": "r²SCAN", "starting_structure": "a calculated one from the Materials Project"}, "ground_state": {"method": "r²SCAN", "program": "our DFT code", "energy_above_hull_meV_per_atom": 49, "magnetic_order": "none"}, "notes_on_the_results": {"notes": ["Charges from +3 to −1 were calculated, in a supercell of 56 atoms whose images lie 9.5 Å apart. There, at one mean-value k-point, away from Γ, VASP relaxed 17 defect structures with PBEsol, and then, with r²SCAN, the best at each charge that the defect held. A relaxation stops, often at its first step in the second functional, once it is predicted to gain under 4 meV more in the first or 8 meV in the second, and that gain is counted. One that runs out of steps may have up to 50 meV left. The size correction (after Kumagai and Oba) uses a static permittivity of 8 to 42 by axis. Of two sites it is on the one that is lowest at a charge of −1, by 0.13 eV in PBEsol. Its other charges were started only there, and on another site its levels may differ.", "VASP then ran HSE06 on five of the defect's structures and on the perfect cell, with the atoms held. Those are the states that were stable in r²SCAN or might become so, and the hybrid hasn't tested any other charge. The valence-band top is the perfect cell's highest level, moved by r²SCAN's step from its k-point to the true top, and the gap of 3.2 eV is HSE06's by our DFT code. These values leave out spin–orbit coupling, which narrows the ground state's gap by 0.08 eV.", "The study in r²SCAN has these doubts. The closed shell at a charge of +1 came out unstable beside a stable open one, from whose structure it wasn't started. So a lower form or spin of it may have been missed, and its energy and levels aren't settled. The hybrid ran only on its structures, so a level beside a charge of +1 isn't settled here either.", "As the Fermi level rises through the gap, the defect's charge seems to go from +3 to +2, then −1. (+3/+2) lies 1.22 eV above the valence-band top and 2.01 eV below the conduction-band bottom. (+2/−1) isn't settled, and came out 1.29 eV above the valence-band top and 1.94 eV below the conduction-band bottom. It takes more than one electron at once (negative U), and there the charge +1 lies 0.22 eV higher and 0 lies 0.20 eV higher.", "Counting from the valence-band top, the study from r²SCAN's energies, in the same gap, has (+3/+2) at 0.99 eV; (+2/−1) at 1.18 eV. Not all of that study's levels are settled.", "At a charge of −1, it has 1 Mg at 2.09 Å and 3 Bi at 2.18 to 2.41 Å, where O had 1 Mg at 2.04 Å and 2 Bi at 2.20 Å. At a charge of +2, with one unpaired electron and 83% of the atoms' spin on one N and one O, it has 1 O at 1.32 Å, 1 Mg at 2.19 Å and 1 Bi at 2.21 Å, where O had 1 Mg at 2.04 Å and 2 Bi at 2.20 Å (of which 1 Bi is now 2.55 Å away), and lies 1.2 Å off the site, and one Bi atom has moved 0.8 Å away from the defect's site. At a charge of +3, it has 2 O at 1.37 to 1.46 Å and 1 Bi at 2.23 Å, where O had 1 Mg at 2.04 Å and 2 Bi at 2.20 Å (of which 1 Bi is now 2.50 Å away and 1 Mg is now 2.58 Å away), and lies 1.8 Å off the site, and one Bi atom has moved 1.0 Å away from the defect's site.", "No charge more positive than +3 was calculated, though it may reach one, so a level may be missing. Only the nearest neighbours are listed, so longer bonds may be left out.", "The remaining notes are on the crystal's structure and ground state.", "The crystal's relaxation began in space group C2/m with 14 atoms in the primitive cell, and ended within 0.03 Å of a smaller cell in that group.", "Another structure of this formula, one built by analogy with a form of MgSb₂O₄, in space group P4_2/mbc, lies 39 meV per atom below the crystal.", "Without spin–orbit coupling, a wide gap in r²SCAN of an oxide of Bi is typically within about 10% of the measured edge of absorption."], "on_the_method": {"known_error": "Only two deep acceptors' levels were checked, which were 0.06 and 0.13 eV deeper than measured."}}, "run_times": {"this_property": ["Our DFT code, r²SCAN single point, 2 runs (7 atoms): 7 s (108 k-points) and 19 s (450 k-points) on 4 vCPUs.", "Our DFT code, HSE06 single point with band energies (7 atoms, 108 k-points, bands at 3 k-points): 45 s on 16 vCPUs (Intel Xeon).", "Our DFT code, r²SCAN single point with band energies (7 atoms, 225 k-points, bands at 4 k-points): 9 s on 4 vCPUs (Intel Xeon Platinum 8488C).", "Our DFT code, r²SCAN DFPT Γ-point phonons, permittivity and Born charges with their ground state (7 atoms, 108 k-points, further k-points of its own for the field's response): 13 s on 16 vCPUs (AMD EPYC).", "pydefect, finite-size charge corrections, 22 runs: 2 to 3 s each on 4 vCPUs, summing to 49 s.", "Its runs, timed or not, include those on the perfect crystal, and the semilocal search for the defect's structures."]}}